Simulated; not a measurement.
{"formula": "Cs2TeSe4", "space_group": "C2/m", "property": "band gap", "method": {"name": "HSE06, without phonons or spin–orbit coupling, but for the values that name the coupling", "program": "dft", "known_error": "In our tests on 150 semiconductors to which it gave 1 to 4 eV, HSE06 missed the measured gap by 0.3 eV on average, and was up to about 1 eV too narrow in ionic ones."}, "notes": ["HSE06's band edges were sought on its k-mesh, at points where the ground state's bands lie at or near their edges, and where its own levels pointed to a narrower gap. So a place that symmetry doesn't fix is usually taken from those bands, and is only rough.", "The change that spin–orbit coupling makes to the gap is from HSE06 made self-consistent with it.", "Coordinates of k are in the reciprocal axes of the conventional cell."], "structure": {"cell": {"a": 11.642, "b": 8.8, "c": 5.343, "beta": 116.09}, "sites": [["Cs", "4i", 0.3243, 0, 0.6642], ["Te", "2a", 0, 0, 0], ["Se", "8j", 0.0791, 0.2292, 0.7344]], "relaxed_in": "r²SCAN+rVV10", "starting_structure": "a calculated one, made by putting other elements into a structure from the Materials Project or the Crystallography Open Database and relaxing it with the learned potential PET-OMat"}, "values": {"band_gap_eV": 1.66, "gap_type": "indirect", "valence_top_at": "near k = (0.51, 0.52, −0.29)", "conduction_bottom_at": "zone-boundary point k = (1, 0, −0.5)", "least_direct_gap_eV": 1.88, "least_direct_gap_at": "zone-boundary point k = (1, 0, −0.5)", "band_gap_with_spin_orbit_eV": 1.63, "least_direct_gap_with_spin_orbit_eV": 1.82}, "ground_state": {"method": "r²SCAN+rVV10", "program": "dft", "energy_above_hull_meV_per_atom": 0, "band_gap_eV": 1.17, "band_gap_with_spin_orbit_eV": 1.15, "magnetic_order": "none"}, "run_times": {"this_property": ["HSE06 single point with band energies, 2 runs (7 atoms): 7 s (18 k-points, bands at 2 k-points) and 23 s (75 k-points, bands at 7 k-points) on 16 vCPUs.", "HSE06+SOC single point with band energies (7 atoms, 18 k-points, bands at 2 k-points): 55 s on 16 vCPUs (AMD EPYC).", "Together these used 23 vCPU-minutes."]}}